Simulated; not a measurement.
{"formula": "ZrO2", "space_group": "Fm-3m", "property": "phonon spectrum", "method": {"name": "harmonic phonons by finite displacements in r²SCAN", "program": "Our DFT code for the forces and phonopy 4.13 for the interpolation, with our own scripts for the force constants and sums", "known_error": "In our tests of r²SCAN, 11 of 136 crystals with a measured structure had an imaginary mode, and in 7 crystals whose lowest mode was at 20i to 73i cm⁻¹, VASP's lay within 9 cm⁻¹ of it."}, "notes": ["The force constants are from frozen waves at 19 distinct wavevectors, on a superlattice that is at least 20 Å across.", "The LO–TO splitting is from Born charges and ε∞ found by perturbation theory in our DFT code with r²SCAN.", "The optical frequencies at Γ are without the shift of the longitudinal modes.", "The zone's boundary is listed only where a wave doubles the cell.", "The dispersion's lines are in the reciprocal axes of the conventional cell, and run from Γ up to the wave that doubles the primitive cell. A point with * is interpolated, which is least sure for the lowest branches, and can make a real mode imaginary. At ζ = 0 the longitudinal modes have their shift for that direction.", "A negative frequency is an imaginary one.", "The remaining notes are on the crystal's structure and ground state.", "A real form can lie above another if it is made at high pressure or temperature. DFT can also misrank two forms, as r²SCAN puts rutile above anatase, and hcp Co above bcc.", "The gap in r²SCAN is typically 20 to 30% too narrow, by our tests."], "caution": "Some of these results are doubtful; see the notes after them.", "values": {"has_imaginary_modes": true, "most_imaginary_frequency_cm-1": -217, "most_imaginary_at": "X", "highest_frequency_cm-1": 691, "optical_frequencies_at_gamma_cm-1": [243, 243, 243, 574, 574, 574], "highest_longitudinal_frequency_at_gamma_cm-1": 665, "frequencies_at_zone_boundary_cm-1": {"X": [-217, 129, 129, 295, 295, 358, 560, 560, 691], "L": [119, 119, 254, 399, 399, 506, 506, 518, 589]}, "dispersion_cm-1": {"(ζ, 0, 0)": {"ζ = 0": [0, 0, 0, 243, 243, 574, 574, 574, 665], "ζ = 1/4": [55, 55, 150, 240, 240, 539, 574, 574, 668], "ζ = 1/2": [101, 101, 248, 248, 268, 425, 571, 571, 676], "ζ = 3/4": [124, 124, 180, 277, 277, 336, 564, 564, 686], "ζ = 1": [-217, 129, 129, 295, 295, 358, 560, 560, 691]}, "(ζ, ζ, 0)": {"ζ = 0": [0, 0, 0, 243, 243, 574, 574, 574, 665], "ζ = 1/4": [78, 100, 173, 236, 320, 533, 547, 575, 653], "ζ = 1/2": [120, 150, 223, 259, 425, 449, 469, 583, 638], "ζ = 3/4": [-105, 126, 207, 270, 349, 358, 532, 571, 670], "ζ = 1": [-217, 129, 129, 295, 295, 358, 560, 560, 691]}, "(ζ, ζ, ζ)": {"ζ = 0": [0, 0, 0, 243, 243, 574, 574, 574, 665], "ζ = 1/8*": [69, 69, 105, 262, 262, 561, 567, 567, 656], "ζ = 1/4": [105, 105, 193, 315, 315, 535, 549, 549, 637], "ζ = 3/8*": [117, 117, 243, 370, 370, 516, 522, 522, 608], "ζ = 1/2": [119, 119, 254, 399, 399, 506, 506, 518, 589]}}, "density_of_states": {"bin_width_cm-1": 40, "percent_of_modes": [0, 1, 6, 12, 3, 7, 10, 7, 5, 5, 4, 3, 6, 7, 11, 3, 8, 1], "percent_imaginary": 1.3}, "mean_frequency_cm-1": null, "zero_point_energy_meV_per_atom": null, "vibrational_entropy_J_per_K_mol_atoms": null, "isochoric_heat_capacity_J_per_K_mol_atoms": null}, "measured": ["Measured on ZrO2 (monoclinic, P21/c): highest zone-centre phonon 753 cm⁻¹ (powder, Raman spectroscopy).", "Measured on ZrO2 (monoclinic, P21/c): highest zone-centre phonon 757 cm⁻¹ (highest Raman-active mode, Raman spectroscopy).", "Measured: zone-centre LO phonon 680 cm⁻¹ (fluorite)."], "structure": {"cell": {"a": 5.089}, "sites": [["Zr", "4a", 0, 0, 0], ["O", "8c", 0.25, 0.25, 0.25]], "relaxed_in": "r²SCAN", "starting_structure": "a measured one from the Crystallography Open Database"}, "ground_state": {"method": "r²SCAN", "program": "our DFT code", "energy_above_hull_meV_per_atom": 56, "magnetic_order": "none"}, "notes_on_the_results": {"notes": ["There are imaginary modes at 4 of the 19 wavevectors that were calculated. The lowest calculated mode is 217i cm⁻¹ at X. It has 100% of its kinetic energy on O, and moves the atoms mostly along the wavevector. O moves furthest. So the crystal would distort at 0 K, unless zero-point motion prevents it. Heat can make such a structure stable, which harmonic phonons can't show.", "The sums over the modes don't count as values, since they need every mode to be real. With every imaginary mode, which is 1.3% of all, taken as a real one of the same size, the sums over the zone give a mean frequency of 362 cm⁻¹, a zero-point energy of 67.3 meV per atom, and at 298 K an entropy of 18.6 and a heat capacity of 19.0 J/(K·mol of atoms).", "The remaining notes are on the crystal's structure and ground state.", "The crystal lies 56 meV per atom above another structure of this formula, a measured one (COD 2300296) in space group P2_1/c."]}, "run_times": {"this_property": ["Our DFT code, r²SCAN single point, 15 runs: from 5 s (3 atoms, 8×8×8 k-mesh) to 26 s (12 atoms, 128 k-points) on 4 vCPUs, summing to 3.8 min.", "Our DFT code, r²SCAN single point, 26 runs (24 atoms, 64 k-points): 10 to 18 s each on 16 vCPUs, summing to 5.2 min.", "Our DFT code, r²SCAN DFPT permittivity and Born charges with their ground state (3 atoms, 7×7×7 k-mesh, further k-points of its own for the field's response): 6 s on 4 vCPUs (AMD EPYC).", "phonopy, phonon spectrum and thermal properties from given force constants (3 atoms): 3 s on 4 vCPUs (AMD EPYC).", "phonopy, phonon density of states from given force constants (3 atoms): 8 s on 4 vCPUs (AMD EPYC).", "phonopy, phonon dispersion from given force constants (3 atoms): 2 s on 4 vCPUs (AMD EPYC).", "Together these used 99 vCPU-minutes."]}}